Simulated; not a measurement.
{"formula": "Li7O2Br3", "space_group": "I4/mmm", "property": "elastic stiffness", "method": {"name": "r²SCAN, from the stresses under strains of about 1% with the atoms relaxed, at 0 K", "program": "dft", "known_error": "In our tests of r²SCAN on semiconductors and insulators without moments, the bulk modulus was typically 6% from the measured one (167 crystals), and the shear modulus 4%, mostly too high (57)."}, "notes": ["The constants are the independent ones, in Voigt's notation, with x along a and y in the plane of a and b.", "The first three moduli are a polycrystal's, as Hill's means of Reuss's and Voigt's bounds, and they give the sound speeds and the Debye temperature. The hydrostatic bulk modulus is a single crystal's, in the limit of zero pressure. The minimum conductivity is Cahill's estimate of what vibrations alone would carry in the same solid fully disordered, at high temperature, and isn't the crystal's.", "An elastically stable crystal can still have unstable vibrations.", "The remaining notes are on the crystal's structure and ground state.", "The gap in r²SCAN is typically 20 to 30% too narrow, by our tests."], "structure": {"cell": {"a": 3.931, "c": 21.619}, "sites": [["Li", "2a", 0, 0, 0], ["Li", "4e", 0, 0, 0.1785], ["Li", "8g", 0, 0.5, 0.0923], ["O", "4e", 0, 0, 0.0912], ["Br", "2b", 0, 0, 0.5], ["Br", "4e", 0, 0, 0.3119]], "relaxed_in": "r²SCAN", "starting_structure": "a calculated one from the Materials Project"}, "values": {"bulk_modulus_GPa": 39.4, "shear_modulus_GPa": 27.8, "young_modulus_GPa": 67.6, "poisson_ratio": 0.21, "elastically_stable": true, "elastic_constants_GPa": {"C11": 80.4, "C12": 25.2, "C13": 24.8, "C33": 51.6, "C44": 30.1, "C66": 38.1}, "density_g_per_cm3": 3.18, "hydrostatic_bulk_modulus_GPa": 38.5, "bulk_modulus_bounds_GPa": [38.5, 40.2], "shear_modulus_bounds_GPa": [26.9, 28.8], "universal_anisotropy_index": 0.41, "bulk_over_shear_modulus": 1.41, "young_moduli_along_x_y_z_GPa": [65.9, 65.9, 40.0], "linear_compressibilities_along_x_y_z_per_TPa": [6.35, 6.35, 13.3], "longitudinal_sound_speed_km_per_s": 4.9, "transverse_sound_speed_km_per_s": 2.96, "mean_sound_speed_km_per_s": 3.27, "debye_temperature_K": 405, "minimum_lattice_thermal_conductivity_W_per_m_K": 1.0}, "ground_state": {"method": "r²SCAN", "program": "dft", "energy_above_hull_meV_per_atom": 23, "magnetic_order": "none"}, "run_times": {"this_property": ["r²SCAN relaxation in a fixed cell for the elastic constants, 4 runs (12 atoms, 128 k-points): from 7 s to 14 s (both of those: 5 steps) on 16 vCPUs, summing to 41 s.", "r²SCAN relaxation in a fixed cell for the elastic constants (12 atoms, 128 k-points, 1 step): 9 s on 4 vCPUs (AMD EPYC).", "Together these used 12 vCPU-minutes."]}}